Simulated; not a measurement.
{"formula": "KGaBiH", "space_group": "P3m1", "property": "refractive index and optical absorption", "method": {"name": "r²SCAN+rVV10 by independent particles, moved to HSE06's gap, without excitons, local fields, phonons or spin–orbit coupling", "program": "dft", "known_error": "In our test on PbTe, whose gap spin–orbit coupling nearly closes, this method falsely made it a solar cell of 28% efficiency."}, "notes": ["The remaining notes are on the crystal's structure and ground state.", "Without spin–orbit coupling, the gap in r²SCAN+rVV10 of a compound of Pb, Bi or Po can be far wider than the real one, as it is in PbTe and Bi₂Te₃.", "With spin–orbit coupling a gap in r²SCAN+rVV10 is usually too narrow, so it needn't be nearer the real one than the gap without."], "caution": "Some of these results are doubtful; see the notes after them.", "structure": {"cell": {"a": 4.448, "c": 5.894}, "sites": [["K", "1a", 0, 0, 0], ["Ga", "1b", "1/3", "2/3", 0.3875], ["Bi", "1c", "2/3", "1/3", 0.5565], ["H", "1b", "1/3", "2/3", 0.1105]], "relaxed_in": "r²SCAN+rVV10", "starting_structure": "a calculated one from the Alexandria database"}, "values": {"refractive_index_at_long_wavelengths": 3.47, "electronic_permittivity": 12.1, "refractive_index_at_589_nm": 3.23, "refractive_index_at_589_nm_by_polarisation": {"across c": 3.5, "along c": 2.67}, "birefringence_at_long_wavelengths": 1.442, "birefringence_at_589_nm": 0.829, "abbe_number": null, "onset_of_direct_absorption_at_1_per_μm_eV": 0.46, "onset_above_band_gap_eV": 0.02, "onset_of_direct_absorption_at_10_per_μm_eV": 1.21, "direct_absorption_at_589_nm_per_μm": 13, "efficiency_of_an_ideal_solar_cell_0.5_μm_thick_by_direct_absorption_percent": 11.9}, "ground_state": {"method": "r²SCAN+rVV10", "program": "dft", "energy_above_hull_meV_per_atom": 0, "magnetic_order": "none"}, "notes_on_the_results": {"notes": ["Spin–orbit coupling takes much of HSE06's gap, so this spectrum, which lacks it, may be far from the real one.", "Every transition is moved up by 0.23 eV, which makes the least direct gap 0.45 eV, as in HSE06. That is also its band gap.", "The transition across r²SCAN+rVV10's least direct gap, at A, is allowed: its Kane energy 2|p|²/m is 12.06 eV, as a mean over polarisations (18 across c and 0.00 along c). That is summed over the 2 transitions within about 0.03 eV of the lowest.", "Some polarisation reaches 1 per μm at 0.45 eV, and at 1.86 eV all of them do, a spread of 1.40 eV. By axis, it is first reached at 0.45 eV across c and 1.86 eV along c.", "Up to 7 eV, the mean ε₂, smoothed by 0.1 eV, has peaks of 5.3 at 1.3 eV, 15 at 3.3 eV and 9.8 at 4.7 eV.", "Light of 589 nm lies above the direct gap, so the index there is the real part of a complex one, which we haven't tested and which can change fast with the wavelength. The mean index rises by 0.5631 from 656 to 486 nm, for an Abbe number of 4.0, which doesn't count, since the crystal absorbs at or near those wavelengths.", "Sunlight (AM1.5G) offers 66.8 mA/cm² above the band gap of 0.45 eV, of which a film 500 nm thick on a mirror, with no reflection at its front, absorbs 66.2. With only the radiative loss of a perfect absorber with that gap, a film's efficiency would be 11.9%. That is as uncertain as the absorption near the edge.", "The shift exceeds the gap that it corrects, so the strength of the absorption near the edge is uncertain. If p, d or f levels of Bi form a band edge, spin–orbit coupling mixes them, which can shrink the spread between polarisations.", "Spin–orbit coupling, which is left out, leaves little or no band gap, and may move the onsets too. A solar cell's efficiency could be far from this one.", "The onsets share the error of HSE06's gap. In our tests on 27 semiconductors to which it gave under 1 eV, HSE06 missed the measured gap by 0.2 eV on average."]}, "run_times": {"this_property": ["HSE06 single point (4 atoms, 144 k-points): 6 s on 16 vCPUs (AMD EPYC).", "HSE06 single point with band energies (4 atoms, 144 k-points, bands at 3 k-points): 13 s on 16 vCPUs (AMD EPYC).", "r²SCAN+rVV10 single point with independent-particle optics (4 atoms, 384 k-points, 39 bands, k·p interpolation between the k-points): 16 s on 4 vCPUs (AMD EPYC).", "r²SCAN+rVV10 single point with independent-particle optics (4 atoms, 384 k-points, 1 k-point for the optics, 6 empty bands): 10 s on 4 vCPUs (AMD EPYC).", "Together these used 6.8 vCPU-minutes."]}}